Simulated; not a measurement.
{"formula": "Bi2O2Te", "space_group": "I4/mmm", "property": "shifts of the vibrations at Γ with pressure", "method": {"name": "harmonic modes at Γ, from force constants by perturbation theory in r²SCAN, in cells with 1% less and more volume, with the shape and atoms relaxed", "program": "The DFT code, with our own scripts for the modes and their slopes", "known_error": "In our tests on 14 insulators without moments, half of 62 measured slopes, all under 10 cm⁻¹ per GPa, were met within 0.4, and nine in ten within 1.1."}, "notes": ["A Grüneisen parameter is −d ln ν/d ln V, and a slope is that times the frequency over the bulk modulus, both at zero pressure and 0 K.", "Under 50 cm⁻¹ neither a Grüneisen parameter nor a slope counts as a value, since a small error in the forces can change them much.", "In our tests, two codes' Grüneisen parameters differed by up to 0.15 for lines above 170 cm⁻¹, and mostly by up to 0.4 for those from 90 to 150, and none under 90 was compared. For a line near 90 cm⁻¹ that pressure softens fast, they were −5.9 and −4.4.", "Polar modes are taken at their transverse frequencies.", "The vibrations are calculated without spin–orbit coupling, which can shift them with such heavy atoms.", "The remaining notes are on the crystal's structure and ground state.", "Without spin–orbit coupling, the gap in r²SCAN of a compound of Pb, Bi or Po can be far wider than the real one, as it is in PbTe and Bi₂Te₃.", "With spin–orbit coupling a gap in r²SCAN is usually too narrow, so it needn't be nearer the real one than the gap without."], "caution": "Some of these results are doubtful; see the notes after them.", "values": {"highest_mode_slope_cm-1_per_GPa": 6.0, "highest_mode_gruneisen_parameter": 1.19, "least_gruneisen_parameter_of_modes_from_50_cm-1": 0.77, "modes": [{"frequency_cm-1": 19, "symmetry": "Eu", "allowed_in": "infrared", "gruneisen_parameter": null, "slope_cm-1_per_GPa": null, "kinetic_energy_and_motion": "Te 72%, Bi 26%"}, {"frequency_cm-1": 42, "symmetry": "A2u", "allowed_in": "infrared", "gruneisen_parameter": null, "slope_cm-1_per_GPa": null, "kinetic_energy_and_motion": "Te 73%, Bi 25%"}, {"frequency_cm-1": 63, "symmetry": "Eg", "allowed_in": "Raman", "gruneisen_parameter": 2.8, "slope_cm-1_per_GPa": 2.3, "kinetic_energy_and_motion": "Bi 100%"}, {"frequency_cm-1": 153, "symmetry": "A1g", "allowed_in": "Raman", "gruneisen_parameter": 0.9, "slope_cm-1_per_GPa": 1.8, "kinetic_energy_and_motion": "Bi 100%"}, {"frequency_cm-1": 227, "symmetry": "Eu", "allowed_in": "infrared", "gruneisen_parameter": 2.14, "slope_cm-1_per_GPa": 6.3, "kinetic_energy_and_motion": "O 92%; stretches Bi–O"}, {"frequency_cm-1": 345, "symmetry": "B1g", "allowed_in": "Raman", "gruneisen_parameter": 0.96, "slope_cm-1_per_GPa": 4.3, "kinetic_energy_and_motion": "O 100%; stretches Bi–O"}, {"frequency_cm-1": 354, "symmetry": "A2u", "allowed_in": "infrared", "gruneisen_parameter": 0.77, "slope_cm-1_per_GPa": 3.5, "kinetic_energy_and_motion": "O 93%; stretches Bi–O"}, {"frequency_cm-1": 392, "symmetry": "Eg", "allowed_in": "Raman", "gruneisen_parameter": 1.19, "slope_cm-1_per_GPa": 6.0, "kinetic_energy_and_motion": "O 100%; stretches Bi–O"}], "bulk_modulus_GPa": 78, "percent_change_of_axes_for_1_percent_of_volume": {"a": 0.24, "c": 0.52}}, "structure": {"cell": {"a": 3.989, "c": 12.79}, "sites": [["Bi", "4e", 0, 0, 0.3458], ["O", "4d", 0, 0.5, 0.25], ["Te", "2a", 0, 0, 0]], "relaxed_in": "r²SCAN", "starting_structure": "a calculated one from the Materials Project"}, "ground_state": {"method": "r²SCAN", "program": "dft", "energy_above_hull_meV_per_atom": 0, "magnetic_order": "none"}, "notes_on_the_results": {"notes": ["The line at 19 cm⁻¹ would turn imaginary within the range of volume, so its slope holds only close to the relaxed crystal.", "The lowest frequency is too near zero to tell whether the crystal would distort, since for such a vibration a real one under 20 cm⁻¹ can't be told from an imaginary one.", "A separate calculation of its harmonic spectrum, by frozen waves, found no imaginary mode at its own wavevectors."]}, "run_times": {"this_property": ["r²SCAN relaxation in a fixed cell, 5 runs (5 atoms, 400 k-points): from 9 s (1 step) to 27 s (3 steps) on 4 vCPUs, summing to 90 s.", "r²SCAN DFPT Γ-point phonons with their ground state, 4 runs (5 atoms): from 38 s (243 k-points) to 77 s (972 k-points) on 16 vCPUs, summing to 4.1 min.", "Together these used 72 vCPU-minutes."]}}